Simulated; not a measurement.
{"what": "One Xe atom of 4 eV hits bare Pt(111), at 45° from the normal, as an ion from a plasma would", "aimed_at": "point 24 of an evenly scattered sequence, travelling at 69° from the x axis", "series": "Other records change one of the energy, the projectile, the angle, the aim and the surface.", "method": "Born–Oppenheimer dynamics on r²SCAN forces from plane-wave PAW DFT in VASP, at a cutoff of 400 eV, with the PAW files Pt and Xe_GW, the Γ point, Gaussian smearing of 0.2 eV and no dipole correction. Our script moved the atoms by velocity Verlet, with a varying time step. The slab was relaxed in r²SCAN, to forces of 0.02 eV/Å, and starts at rest, with no thermal or zero-point motion. The Xe arrives as a neutral atom with 4 eV far from the surface, and stands for an ion that has been neutralised on its way in. The atoms at the slab's back are on weak springs, with friction and a mass of at least 16 daltons, so that they take up the shock as a deep solid would. Atoms over 5.5 Å to the side of the first contact have a weaker friction, which takes up what would have spread sideways, unless the projectile has touched them or they're off their sites. Spin-polarised states are tried as atoms come loose, but only for H and for those with two or more unpaired electrons when free, and not always for fast ones, which can be taken out from 1 Å beyond a bond's length. If a trial's state is lower, and the atom or group that gains the moment is loose, that gets the difference back as motion, having been pulled back by too high a state. Otherwise the difference is lost. Whatever comes clear of the slab is taken out of the cell, and its energy is corrected for the rest of its way by calculating it and the slab apart. The run ends 60 fs after the last atom had 1 eV or was on its way out, or at a limit of time or steps. It goes on for up to 510 fs after the hardest collision while a halogen, or a projectile heavier than He, is driven in and most of the energy is potential, since it may then rebound. If a bond has changed, an atom other than H is over 2 Å from its place, or the slab has gained or lost an atom, it's then relaxed with its back held, which is a sudden quench.", "surface": "The slab was cut from the bulk crystal, with 5 atomic layers. The lowest 2 are held at the bulk's places. For this impact it was repeated sideways, to 2.33 times the area. The cell is Pt₁₄₀, over 187 Å², and 9.0 Å thick. Here only 28 atoms count as its back, and the rest are free.", "known_errors": "This is one trajectory, and no yield or mean. The first collision changes smoothly with the aim and the energy, but what leaves and what damage stays can change wholly with a shift of a few tenths of an Å, as a real surface's vibrations would bring. The surface is undamaged, where one under a plasma is soon disordered. The electrons stay in their ground state, so an ion's neutralisation energy and any heating of the electrons are left out. The usual cells' sizes and frictions were tested with the learned potential NEP89 and a ZBL repulsion, on 780 impacts of Ar at 25 to 75 eV on 13 surfaces, against cells of about 800 to 1,500 atoms, which for the amorphous ones were wider but no deeper. The projectile's fate was the same in 97%, and the energy that it kept differed by a mean 0.4% of the impact's. Where either cell lost an atom off its top, both lost as many in about 70%. The counts of broken bonds differed by 28% of their mean. In r²SCAN this method passed our check against measured scattering and trapping of noble gases on Pt and W, which doesn't test damage or sputtering. For Xe of 4 to 14 eV on Pt(111), the 89 of 96 trajectories that left at the measured angles lost a mean 47% of their energy, against 53% measured at 800 K (Rettner, Barker and Bethune, Phys. Rev. Lett. 67, 2183 (1991), read off a later replot). Their mean error was 11% of the loss, and 34% of its larger changes, of which 94% had the right sign. That met the mark that we had set beforehand. Of He atoms of 8, 15 and 25 eV on W(100), in a narrower cell of 64 atoms with the c(2×2) reconstruction, 0 of 32, 4 of 32, 9 of 32 weren't reflected, which a thin slab and a short run overstate, against 1%, 6%, 20% measured (van Gorkum and Kornelsen, Radiat. Eff. 52, 25 (1980)). That met the mark that we had set beforehand.", "depths": "Depths count down from the host's top, which is the highest atom of its own elements in the slab at rest, outside any loose molecule, and are negative above that. Bonds are judged by distance.", "first_atoms_near_the_line_of_flight_in_r²SCAN": [{"atom": "Pt", "depth_Å": 0.0, "off_the_line_by_Å": 0.44, "bonded_to": "9 Pt", "its_shortest_bond_Å": 2.77, "Bader_charge_e": -0.05}, {"atom": "Pt", "depth_Å": 0.0, "off_the_line_by_Å": 1.89, "bonded_to": "9 Pt", "its_shortest_bond_Å": 2.77, "Bader_charge_e": -0.05}, {"atom": "Pt", "depth_Å": 2.33, "off_the_line_by_Å": 1.86, "bonded_to": "12 Pt", "its_shortest_bond_Å": 2.77, "Bader_charge_e": 0.04}, {"atom": "Pt", "depth_Å": 2.33, "off_the_line_by_Å": 1.99, "bonded_to": "12 Pt", "its_shortest_bond_Å": 2.77, "Bader_charge_e": 0.04}], "outcome_in_r²SCAN": "The Xe is reflected, and keeps 2.48 eV (61.9% of its energy). Nothing else leaves within 449 fs. No bond is left broken or new.", "the_trajectory_in_r²SCAN": {"fs": 449, "steps": 80, "the_projectile's_greatest_depth_Å": -2.01, "its_closest_approaches_Å": {"Pt": 2.41}, "what_came_clear": [{"what": "Xe", "through": "the top", "clear_after_fs": 389, "kinetic_energy_far_away_eV": 2.48, "degrees_from_the_normal": 52, "turned_by_degrees": 83, "cost_of_the_rest_of_its_way_when_taken_out_eV": 0.04}], "greatest_kinetic_energy_of_one_of_the_slab's_atoms_eV": {"Pt": {"in_the_trajectory": 0.34, "from_a_head-on_collision_of_two_free_atoms": 3.85}}, "where_the_energy_is_at_the_end_eV": {"the_motion_of_all_that_left": 2.48, "the_motion_of_all_that_stayed": 0.42, "potential_energy": 0.66, "taken_up_by_friction": 0.43, "lost_by_the_total's_error": 0.01}, "some_steps": {"columns": ["fs", "the projectile's depth, Å", "its kinetic energy, eV", "its nearest atom, Å", "the slab's kinetic energy, eV", "the potential energy, eV"], "rows": [[1.3, -4.21, 4.07, "Pt 4.45", 0.0, -0.07], [27.2, -3.76, 4.1, "Pt 3.90", 0.0, -0.11], [53.6, -3.29, 4.12, "Pt 3.37", 0.0, -0.12], [80.1, -2.83, 4.01, "Pt 2.89", 0.0, -0.01], [107.5, -2.39, 3.4, "Pt 2.52", 0.03, 0.57], [137.4, -2.07, 2.46, "Pt 2.47", 0.24, 1.3], [167.4, -2.02, 2.03, "Pt 2.41", 0.55, 1.42], [173.4, -2.04, 2.01, "Pt 2.41", 0.6, 1.38], [245.4, -2.77, 2.6, "Pt 3.17", 0.45, 0.9], [281.4, -3.22, 2.6, "Pt 3.63", 0.45, 0.86], [317.4, -3.67, 2.58, "Pt 4.08", 0.59, 0.69], [389.4, -4.56, 2.52, "Pt 4.82", 0.77, 0.42], [431.4, null, null, null, 0.5, 0.63]]}}, "the_hardest_collision": {"about": "The step with the greatest force on the projectile, before anything had left. Its potential energy counts from the slab at rest and the projectile far away, and is a single point in each method on r²SCAN's structures. ", "fs": 167.4, "depth_Å": -2.02, "nearest_atom": "Pt", "distance_Å": 2.41, "r²SCAN_force_eV_per_Å": 4.3, "the_projectile's_kinetic_energy_eV": 2.03, "potential_energy_eV": {"r²SCAN": 1.42, "r²SCAN+rVV10": 1.09, "PBEsol": 0.93, "RPBE": 2.24}, "the_methods'_spread": "1.31 eV, which is 33% of the impact's energy"}, "starting_structure": {"about": "36 atoms at and beneath the first contact, relaxed in r²SCAN. All places are in Cartesian Å, with x and y from the aim, and z from the host's top. The line of flight crosses x = y = 0 at z = 2.00.", "cell": [[14.422, 2.776, 0.0], [-9.615, 11.102, 0.0], [0.0, 0.0, 23.0]], "atoms": ["Pt 0.25 -1.09 0.00", "Pt -2.15 0.30 0.00", "Pt 0.25 -3.86 0.00", "Pt 2.66 -2.48 0.00", "Pt -2.15 3.07 0.00", "Pt -4.55 -3.87 0.00", "Pt -4.56 1.69 0.00", "Pt 2.66 -5.25 0.00", "Pt 2.66 3.07 0.00", "Pt -2.15 -2.48 0.00", "Pt 0.25 1.69 0.00", "Pt 2.66 0.30 0.00", "Pt -4.55 -1.09 0.00", "Pt -2.15 -5.25 0.00", "Pt 5.06 -1.09 0.00", "Pt 0.25 -6.64 0.00", "Pt 0.25 4.46 0.00", "Pt -0.55 -2.48 -2.33", "Pt -0.55 0.30 -2.33", "Pt 1.86 -1.09 -2.33", "Pt -2.95 -1.09 -2.33", "Pt 1.86 -3.86 -2.33", "Pt 1.86 1.69 -2.33", "Pt -2.95 -3.86 -2.33", "Pt -2.95 1.69 -2.33", "Pt -0.55 -5.25 -2.33", "Pt -0.55 3.08 -2.33", "Pt 4.26 -2.47 -2.33", "Pt 4.26 0.30 -2.33", "Pt -5.36 -2.47 -2.33", "Pt -5.35 0.30 -2.33", "Pt -1.35 -1.09 -4.62", "Pt 1.06 -2.47 -4.62", "Pt 1.06 0.30 -4.62", "Pt -1.35 -3.86 -4.63", "Pt -1.35 1.69 -4.62"]}, "run_times": ["r²SCAN relaxation in VASP (140 atoms): 4,048 s on 32 vCPUs (AMD EPYC).", "single points of a free atom or molecule in VASP, in several spin states (r²SCAN) (1 atoms): 139 s on 16 vCPUs (AMD EPYC).", "a leg of a r²SCAN trajectory in VASP (141 atoms): 12,146 s on 32 vCPUs (Intel Xeon).", "single points in VASP (r²SCAN, r²SCAN+rVV10, PBEsol, RPBE), 2 runs (140 to 141 atoms): 815 to 1,139 s each on 32 vCPUs (Intel Xeon).", "single points of a free atom or molecule in VASP, in several spin states (r²SCAN, r²SCAN+rVV10, PBEsol, RPBE) (1 atoms): 111 s on 16 vCPUs (AMD EPYC).", "r²SCAN single point in VASP, with Bader's charges by critic2 (140 atoms): 1,088 s on 32 vCPUs (Intel Xeon)."]}